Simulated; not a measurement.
{"material": "amorphous Ta₇₆La₂₄ oxide", "nominal_atomic_percent": {"La": 7.36, "O": 69.33, "Ta": 23.31}, "how_its_cells_were_made": "The learned potential PET-MAD-S 1.6 cooled 6 melts of about 100 atoms (starting temperature 3900 to 4500 K) at 86 to 99 K/ps, with its pressure corrected to DFT's, to 45% of their starting temperature, and then to 300 K in a few ps. VASP, in r²SCAN+rVV10 without spin, then relaxed each glass's atoms and volume at 0 K. Springs kept the hot anions from pairing. So fast a quench leaves more disorder than a real glass has, and the composition may really crystallise or unmix.", "cell": "Number 1 of 6. One cell's values scatter about the glass's.", "atoms_in_the_cell": {"La": 7, "O": 68, "Ta": 23}, "structure": {"method": "A learned potential's quench, last relaxed in r²SCAN+rVV10 by our DFT code.", "cubic_cell_side_angstrom": 11.299, "positions_angstrom": {"La": [[5.68, 8.89, 4.82], [6.27, 1.53, 6.47], [0.34, 10.84, 1.34], [2.82, 8.57, 10.38], [5.53, 4.85, 4.59], [2.8, 2.34, 2.37], [5.2, 1.15, 10.55]], "O": [[4.64, 10.35, 3.48], [6.73, 7.59, 0.33], [4.72, 3.65, 2.75], [0.24, 7.47, 8.74], [9.47, 0.28, 5.78], [2.38, 10.35, 0.34], [1.55, 9.98, 6.39], [1.96, 4.47, 1.31], [1.8, 6.37, 10.65], [2.2, 11.23, 2.71], [10.21, 9.94, 8.23], [4.36, 5.71, 6.65], [2.96, 1.17, 9.11], [9.5, 6.65, 4.64], [4.08, 5.54, 9.48], [5.77, 10.31, 0.58], [4.18, 2.94, 5.66], [2.04, 5.16, 5.17], [5.38, 8.18, 7.02], [1.47, 9.89, 8.78], [8.26, 9.44, 10.8], [6.91, 4.37, 10.86], [8.06, 11.09, 2.01], [9.01, 8.43, 2.09], [11.21, 1.52, 9.07], [10.46, 4.69, 5.69], [4.26, 0.9, 1.34], [9.54, 1.54, 2.93], [9.16, 6.91, 10.08], [10.48, 10.27, 3.43], [1.92, 3.52, 10.13], [7.54, 3.77, 5.41], [9.46, 3.33, 1.05], [8.25, 9.56, 4.57], [0.65, 2.2, 1.32], [1.54, 3.82, 7.5], [4.33, 3.35, 0.06], [6.85, 2.49, 1.55], [3.98, 8.45, 1.34], [9.08, 3.15, 9.33], [8.55, 0.51, 8.08], [11.22, 4.76, 3.08], [3.28, 8.08, 5.2], [4.34, 10.74, 6.67], [1.55, 2.56, 4.35], [8.65, 5.21, 7.71], [6.49, 8.51, 2.61], [10.93, 5.23, 0.05], [6.56, 5.51, 2.21], [7.68, 1.35, 10.7], [7.07, 6.41, 5.53], [0.2, 7.56, 3.56], [9.93, 0.74, 0.06], [4.73, 6.82, 3.58], [7.63, 9.03, 8.32], [7.15, 0.94, 4.42], [6.04, 0.32, 8.59], [0.77, 7.17, 6.21], [3.05, 7.48, 8.01], [5.46, 8.28, 9.48], [10.11, 8.88, 6.07], [2.03, 1.43, 6.89], [4.43, 5.75, 0.78], [0.16, 8.43, 0.15], [3.95, 10.15, 8.99], [6.73, 6.21, 8.89], [6.39, 3.26, 8.26], [6.86, 10.41, 6.49]], "Ta": [[7.56, 4.33, 9.11], [8.81, 10.15, 6.87], [5.31, 7.14, 1.87], [3.74, 10.47, 1.89], [9.29, 1.31, 9.56], [5.8, 4.08, 1.22], [9.81, 8.5, 3.73], [7.34, 9.51, 1.18], [7.56, 7.87, 9.93], [8.53, 5.27, 5.87], [2.69, 6.81, 6.24], [2.98, 4.89, 11.01], [11.28, 3.95, 1.39], [5.66, 9.83, 8.08], [0.31, 8.91, 7.42], [2.34, 3.16, 5.83], [8.57, 1.7, 1.24], [1.53, 2.37, 8.73], [11.11, 6.95, 10.49], [4.94, 6.67, 8.24], [2.7, 10.95, 7.63], [8.76, 0.18, 4.02], [0.1, 5.91, 4.62]]}}, "density": {"method": "The volume that VASP's r²SCAN+rVV10 gave after the learned potential's quench.", "known_error": "It was 4% from the measured density (root mean square) in 45 oxide glasses and dense films.", "g_per_cm3": 7.16}, "thermal_conductivity": {"method": "Calculated by the harmonic theory of Allen and Feldman, in r²SCAN+rVV10 without spin, by our plane-wave PAW DFT code. That relaxed the cell's atoms again at its volume, to 0.003 eV/Å, and found its force constants by perturbation theory, at 500 eV and Γ. They were interpolated to 4×4×4 wavevectors, with the long-ranged forces of the Born charges. A mode's diffusivity sums its couplings to the others by the heat flux, and we gave that sum's delta function a Gaussian's standard deviation of 1.1 meV, which is four spacings of the lower half of the modes. The modes have Bose–Einstein statistics, and the structure is frozen at every temperature. Anharmonicity, the long free paths of sound waves, any electrons' heat and a film's interfaces are left out.", "known_error": "It usually reads low, and it failed its check on films. For about 55 bulk oxide glasses at room temperature, it gave a median 0.8 of the measured value, and 0.65 to 1.1 for eight in ten. About a quarter of those were measured as diffusivities, which we multiplied by our own heat capacities. For 19 oxide and nitride films the median was 0.8 too, but that range was 0.5 to 1.6, and it predicted the changes between one laboratory's films no better than assuming none. In–Zn and In–Ga–Zn oxides read 0.45 to 0.75, and no oxide of Hf or Zr could be checked. Other temperatures are nearly unchecked, and the cold values can be much lower still, as Si₃N₄'s was at 100 K.", "at_300_k_w_per_m_k": 0.617, "along_x_y_and_z_at_300_k_w_per_m_k": [0.649, 0.599, 0.604], "by_temperature_w_per_m_k": {"100 K": 0.339, "150 K": 0.444, "200 K": 0.52, "250 K": 0.576, "300 K": 0.617, "400 K": 0.67, "500 K": 0.7, "600 K": 0.719}}, "dielectric_response": {"method": "Perturbation theory in r²SCAN+rVV10 by our DFT code, on a shifted 2×2×2 mesh, with the ions' part from the harmonic modes at Γ. One soft mode can dominate that part in a cell.", "known_error": "These weren't themselves checked against measurements. In 356 oxide cells both constants were a median 2% above those of a method in VASP, whose static constant erred by about 25% against measured oxides. That one was 1.6 to 1.8 times too high for five of nine films with much La or Zr, and only 0.4 to 0.6 of the four highest measured constants, those of Nb₂O₅, SrTa₂O₆, LaLuO₃ and a bismuth borate.", "electronic_dielectric_constant": 4.06, "static_dielectric_constant": 19.5, "mean_born_charges_e": {"La": 4.41, "O": -2.41, "Ta": 5.77}}, "run_times": ["r²SCAN+rVV10 relaxation, perturbation theory with a field and Allen–Feldman sums in our DFT code (98 atoms): 568 s on 16 vCPUs (AMD EPYC)."]}